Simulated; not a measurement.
{"formula": "TaMn2Fe5", "space_group": "I4/mmm", "property": "altermagnetism and spin splitting", "method": {"name": "r²SCAN", "program": "dft", "known_error": "Its classing of a given order agreed with a second analysis for all 137 antiferromagnets in our tests, so it is as sure as the calculated order and structure."}, "notes": ["The values leave out spin–orbit coupling.", "The remaining notes are on the crystal's structure and ground state.", "r²SCAN puts the magnetic metals Cr, Fe and Co too low in energy beside many of their compounds, so one that has been made can seem unstable, most of all where that element is among its competing phases.", "r²SCAN can give a metal moments that are too large, or that the real one lacks, and can choose the wrong order."], "structure": {"cell": {"a": 3.551, "c": 16.446}, "sites": [["Ta", "2a", 0, 0, 0], ["Mn", "4e", 0, 0, 0.2532], ["Fe", "2b", 0, 0, 0.5], ["Fe", "8g", 0, 0.5, 0.1264]], "relaxed_in": "r²SCAN", "starting_structure": "a calculated one from the Alexandria database"}, "values": {"is_altermagnet": false, "largest_spin_moment_within_a_sphere_μB": 3.44}, "ground_state": {"method": "r²SCAN", "program": "dft", "energy_above_hull_meV_per_atom": 147, "magnetic_order": "antiferromagnetic"}, "notes_on_the_results": {"notes": ["In the calculated order, spins are opposed in all of the Mn–Mn pairs at 2.51 Å and in all of the Fe2–Mn pairs at 2.66 Å. An element's sites are numbered as they come in the structure. The real crystal's pattern can be another.", "It isn't an altermagnet, since a translation takes one spin's atoms to the other's, which makes the two spins' bands the same at every k-point. None of the orders that were searched is one."]}}